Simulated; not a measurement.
{"formula": "Ti4ZnAlC2", "space_group": "P-6m2", "property": "plasma frequency and Fermi velocity", "method": {"name": "r²SCAN", "program": "The DFT code and BoltzTraP2 26.3.1", "known_error": "In our tests on 28 metals, its plasma frequencies missed the measured ones by 13% in the median and were mostly too high, most of all in the magnets Fe and FeSn, at 1.7 and 2.6 times the measured."}, "notes": ["BoltzTraP2 interpolated the bands from 144 irreducible k-points. The sums over the Fermi surface are at 300 K, without spin–orbit coupling. The plasma frequency is Drude's, unscreened. All electrons are taken to have one mean free path λ, which isn't calculated. Correlations that make electrons heavier are left out."], "values": {"plasma_frequency_eV": 3.93, "rms_fermi_velocity_1e5_m_per_s": 4.12, "resistivity_times_mean_free_path_1e-16_ohm_m2": 14.1, "lowest_plasma_frequency_eV": 1.79, "highest_plasma_frequency_eV": 4.64, "resistivity_times_mean_free_path_along_best_axis_1e-16_ohm_m2": 10.4, "resistivity_times_mean_free_path_along_worst_axis_1e-16_ohm_m2": 48.3}, "structure": {"cell": {"a": 3.048, "c": 13.689}, "sites": [["Ti", "2g", 0, 0, 0.3333], ["Ti", "2h", "1/3", "2/3", 0.165], ["Zn", "1a", 0, 0, 0], ["Al", "1d", "1/3", "2/3", 0.5], ["C", "2i", "2/3", "1/3", 0.2488]], "relaxed_in": "r²SCAN", "starting_structure": "a calculated one from the Open Quantum Materials Database"}, "ground_state": {"method": "r²SCAN", "program": "dft", "energy_above_hull_meV_per_atom": 33, "magnetic_order": "none"}, "notes_on_the_results": {"notes": ["The plasma frequency is 4.64 eV in the ab plane and 1.79 along c, with a root mean square of 3.93. On their own k-mesh, these sums have 0.48 states per eV and atom at the Fermi level.", "The resistivity times λ is 10.4 × 10⁻¹⁶ Ω m² in the ab plane and 48.3 along c, with a harmonic mean of 14.1."]}, "run_times": {"this_property": ["r²SCAN single point with band energies, 2 runs (8 atoms, 507 k-points): 13 s (bands at 81 k-points) and 14 s (bands at 144 k-points) on 4 vCPUs.", "r²SCAN single point with band energies (8 atoms, 507 k-points, bands at 320 k-points): 10 s on 16 vCPUs (AMD EPYC).", "BoltzTraP2, band interpolation and Boltzmann transport, 2 runs (8 atoms, 5 bands): 2 s (81 irreducible k-points) and 4 s (144 irreducible k-points) on 4 vCPUs (AMD EPYC).", "Together these used 4.9 vCPU-minutes."]}}